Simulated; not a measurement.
{"formula": "La2N2S", "space_group": "C2/c", "property": "shifts of the vibrations at Γ with pressure", "method": {"name": "harmonic modes at Γ, from force constants by perturbation theory in r²SCAN, in cells with 2% less and more volume, with the shape and atoms relaxed", "program": "The DFT code, with our own scripts for the modes and their slopes", "known_error": "In our tests on 14 insulators without moments, half of 62 measured slopes, all under 10 cm⁻¹ per GPa, were met within 0.4, and nine in ten within 1.1."}, "notes": ["A Grüneisen parameter is −d ln ν/d ln V, and a slope is that times the frequency over the bulk modulus, both at zero pressure and 0 K.", "In our tests, two codes' Grüneisen parameters differed by up to 0.15 for lines above 170 cm⁻¹, and mostly by up to 0.4 for those from 90 to 150, and none under 90 was compared. For a line near 90 cm⁻¹ that pressure softens fast, they were −5.9 and −4.4.", "Polar modes are taken at their transverse frequencies.", "The cell's angles change too, so the axes' changes needn't add up to the volume's."], "values": {"highest_mode_slope_cm-1_per_GPa": 6.4, "highest_mode_gruneisen_parameter": 0.54, "least_gruneisen_parameter_of_modes_from_50_cm-1": 0.54, "modes": [{"frequency_cm-1": 80, "symmetry": "Bg", "allowed_in": "Raman", "gruneisen_parameter": 2.1, "slope_cm-1_per_GPa": 1.9, "kinetic_energy_and_motion": "La 98%"}, {"frequency_cm-1": 84, "symmetry": "Ag", "allowed_in": "Raman", "gruneisen_parameter": 2.5, "slope_cm-1_per_GPa": 2.3, "kinetic_energy_and_motion": "La 99%"}, {"frequency_cm-1": 105, "symmetry": "Bu", "allowed_in": "infrared", "gruneisen_parameter": 3.5, "slope_cm-1_per_GPa": 4.1, "kinetic_energy_and_motion": "La 86%"}, {"frequency_cm-1": 117, "symmetry": "Au", "allowed_in": "infrared", "gruneisen_parameter": 2.7, "slope_cm-1_per_GPa": 3.5, "kinetic_energy_and_motion": "La 91%"}, {"frequency_cm-1": 121, "symmetry": "Ag", "allowed_in": "Raman", "gruneisen_parameter": 1.0, "slope_cm-1_per_GPa": 1.3, "kinetic_energy_and_motion": "La 98%"}, {"frequency_cm-1": 128, "symmetry": "Bg", "allowed_in": "Raman", "gruneisen_parameter": 1.5, "slope_cm-1_per_GPa": 2.2, "kinetic_energy_and_motion": "La 99%"}, {"frequency_cm-1": 147, "symmetry": "Au", "allowed_in": "infrared", "gruneisen_parameter": 1.1, "slope_cm-1_per_GPa": 1.8, "kinetic_energy_and_motion": "La 95%"}, {"frequency_cm-1": 158, "symmetry": "Bu", "allowed_in": "infrared", "gruneisen_parameter": 2.4, "slope_cm-1_per_GPa": 4.2, "kinetic_energy_and_motion": "N 62%, La 22%, S 15%; shifts N₂ groups"}, {"frequency_cm-1": 175, "symmetry": "Bg", "allowed_in": "Raman", "gruneisen_parameter": 0.83, "slope_cm-1_per_GPa": 1.6, "kinetic_energy_and_motion": "La 93%"}, {"frequency_cm-1": 178, "symmetry": "Au", "allowed_in": "infrared", "gruneisen_parameter": 2.55, "slope_cm-1_per_GPa": 5.0, "kinetic_energy_and_motion": "N 84%; shifts N₂ groups"}, {"frequency_cm-1": 183, "symmetry": "Ag", "allowed_in": "Raman", "gruneisen_parameter": 1.63, "slope_cm-1_per_GPa": 3.3, "kinetic_energy_and_motion": "S 59%, La 40%"}, {"frequency_cm-1": 186, "symmetry": "Au", "allowed_in": "infrared", "gruneisen_parameter": 2.43, "slope_cm-1_per_GPa": 5.0, "kinetic_energy_and_motion": "S 72%, La 21%"}, {"frequency_cm-1": 201, "symmetry": "Bu", "allowed_in": "infrared", "gruneisen_parameter": 1.53, "slope_cm-1_per_GPa": 3.4, "kinetic_energy_and_motion": "S 78%, N 17%"}, {"frequency_cm-1": 205, "symmetry": "Ag", "allowed_in": "Raman", "gruneisen_parameter": 1.71, "slope_cm-1_per_GPa": 3.9, "kinetic_energy_and_motion": "La 60%, S 39%"}, {"frequency_cm-1": 224, "symmetry": "Bg", "allowed_in": "Raman", "gruneisen_parameter": 2.14, "slope_cm-1_per_GPa": 5.3, "kinetic_energy_and_motion": "S 92%"}, {"frequency_cm-1": 239, "symmetry": "Bu", "allowed_in": "infrared", "gruneisen_parameter": 1.91, "slope_cm-1_per_GPa": 5.0, "kinetic_energy_and_motion": "S 73%"}, {"frequency_cm-1": 244, "symmetry": "Bg", "allowed_in": "Raman", "gruneisen_parameter": 1.37, "slope_cm-1_per_GPa": 3.7, "kinetic_energy_and_motion": "S 97%"}, {"frequency_cm-1": 321, "symmetry": "Bu", "allowed_in": "infrared", "gruneisen_parameter": 1.27, "slope_cm-1_per_GPa": 4.5, "kinetic_energy_and_motion": "N 89%; shifts N₂ groups"}, {"frequency_cm-1": 333, "symmetry": "Ag", "allowed_in": "Raman", "gruneisen_parameter": 0.95, "slope_cm-1_per_GPa": 3.5, "kinetic_energy_and_motion": "N 98%; turns N₂ groups"}, {"frequency_cm-1": 348, "symmetry": "Bg", "allowed_in": "Raman", "gruneisen_parameter": 1.03, "slope_cm-1_per_GPa": 4.0, "kinetic_energy_and_motion": "N 97%; turns N₂ groups"}, {"frequency_cm-1": 361, "symmetry": "Au", "allowed_in": "infrared", "gruneisen_parameter": 0.93, "slope_cm-1_per_GPa": 3.7, "kinetic_energy_and_motion": "N 99%; shifts N₂ groups"}, {"frequency_cm-1": 394, "symmetry": "Ag", "allowed_in": "Raman", "gruneisen_parameter": 0.54, "slope_cm-1_per_GPa": 2.4, "kinetic_energy_and_motion": "N 100%; turns N₂ groups"}, {"frequency_cm-1": 412, "symmetry": "Bg", "allowed_in": "Raman", "gruneisen_parameter": 0.6, "slope_cm-1_per_GPa": 2.7, "kinetic_energy_and_motion": "N 98%; turns N₂ groups"}, {"frequency_cm-1": 468, "symmetry": "Bu", "allowed_in": "infrared", "gruneisen_parameter": 0.74, "slope_cm-1_per_GPa": 3.9, "kinetic_energy_and_motion": "N 91%; shifts N₂ groups"}, {"frequency_cm-1": 475, "symmetry": "Au", "allowed_in": "infrared", "gruneisen_parameter": 0.83, "slope_cm-1_per_GPa": 4.4, "kinetic_energy_and_motion": "N 95%; shifts N₂ groups"}, {"frequency_cm-1": 1052, "symmetry": "Ag", "allowed_in": "Raman", "gruneisen_parameter": 0.54, "slope_cm-1_per_GPa": 6.2, "kinetic_energy_and_motion": "N 100%; stretches N–N"}, {"frequency_cm-1": 1060, "symmetry": "Bg", "allowed_in": "Raman", "gruneisen_parameter": 0.54, "slope_cm-1_per_GPa": 6.4, "kinetic_energy_and_motion": "N 100%; stretches N–N"}], "bulk_modulus_GPa": 90, "percent_change_of_axes_for_1_percent_of_volume": {"a": 0.32, "b": 0.36, "c": 0.36}}, "structure": {"cell": {"a": 13.891, "b": 4.204, "c": 6.689, "beta": 101.44}, "sites": [["La", "8f", 0.1432, 0.2147, 0.146], ["N", "8f", 0.221, 0.366, 0.5303], ["S", "4e", 0, 0.7248, 0.25]], "relaxed_in": "r²SCAN", "starting_structure": "a calculated one from the Alexandria database"}, "ground_state": {"method": "r²SCAN", "program": "dft", "energy_above_hull_meV_per_atom": 0, "magnetic_order": "none"}, "notes_on_the_results": {"notes": ["A separate calculation of its harmonic spectrum, by frozen waves, found no imaginary mode at its own wavevectors.", "The remaining notes are on the crystal's structure and ground state.", "At its size, the gap in r²SCAN is typically 20 to 40% too narrow, by our tests, and can be under half the real one."]}, "run_times": {"this_property": ["r²SCAN relaxation in a fixed cell, 9 runs (10 atoms, 225 k-points): from 10 s (1 step) to 16 s (4 steps) on 16 vCPUs (AMD EPYC), summing to 2.0 min.", "r²SCAN DFPT Γ-point phonons with their ground state, 3 runs (10 atoms, 128 k-points): 35 to 37 s each on 16 vCPUs (Intel Xeon), summing to 1.8 min.", "Together these used 60 vCPU-minutes."]}}